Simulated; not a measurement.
{"property": "capture of carriers at a defect's level", "host": "Hf₀.₅Zr₀.₅O₂ in hafnia's polar orthorhombic form, with Hf and Zr in alternate (001) planes", "formula": "HfZrO4", "space_group": "Pc", "defect": "F on a site of O next to a vacancy of Zr", "symbol": "F_O–v_Zr", "level": "(-2/-3)", "lies_on": "site 1 of O's 4 kinds (1 Hf and 2 Zr at a mean 2.11 Å in the crystal)", "series": ["Capture at the levels of F_O–v_Zr in Hf₀.₅Zr₀.₅O₂ in hafnia's polar orthorhombic form, with Hf and Zr in alternate (001) planes", "Capture at the (-2/-3) level of F_O in Hf₀.₅Zr₀.₅O₂ in hafnia's polar orthorhombic form, with Hf and Zr in alternate (001) planes, alone and with a neighbouring defect", "Capture at the (-2/-3) level of v_Zr in Hf₀.₅Zr₀.₅O₂ in hafnia's polar orthorhombic form, with Hf and Zr in alternate (001) planes, alone and with a neighbouring defect"], "method": "Every value is calculated by DFT, and not measured, in our plane-wave PAW DFT code. Each is under its method's name: the screened hybrid HSE06; DD-r²SCAN, which is r²SCAN with a share of 1/ε∞ = 0.205 of unscreened exact exchange; the middle-range hybrid HISS; or plain r²SCAN, whose gap is too narrow. The cell has 144 sites, on r²SCAN's lattice, with one mean-value k-point and smooth cutoffs centred on 510 eV (HSE06 and HISS) and 570 eV (DD-r²SCAN and r²SCAN). Each charge's start came from a search of many sites, shapes and spins in r²SCAN and HSE06, on an earlier build. HSE06 relaxed those starts. To find two states that a downhill path joins, one charge's structure is then given the other charge and relaxed. Each method relaxed both states at those spins, and followed each along the line through the minima, with closed shells kept unpolarised. Lower electronic states were searched for at both minima's structures, and not at the other points. The points take a looser SCF tolerance than the default, which moved a test's energy by under 0.2 meV. Where the carrier leaves its orbital on the defect, the difference of the two curves is extended as a straight line. Levels have Kumagai and Oba's correction (Phys. Rev. B 89, 195205), and count from that method's own band edges. The ions beyond the cell are added, as a second vibration that a point charge displaces, to the relaxation energies, Huang–Rhys factors, light, barriers and cross-sections. Cross-sections follow Alkauskas, Yan and Van de Walle (Phys. Rev. B 90, 075202), on each method's anharmonic curves. All take HSE06's electron–phonon coupling with the bands within 26 meV of the edge, uncorrected for the cell's charge, and a point charge's Sommerfeld factor at HSE06's harmonic mean mass. That analysis is by our own code. There is no spin–orbit coupling, dispersion term, vibrational entropy or narrowing of the gap by vibrations.", "lab_check": {"result": "This kind missed most of the marks that were set before it was compared with measurements. Only its levels passed. The figures are HSE06's, mostly for Si, Ge and GaN, and no gate oxide or silicon nitride was checked.", "levels": "Passed in HSE06 and DD-r²SCAN, and missed in the other two. 55 of 57 were found, and missed by 0.13 eV on average (10% of the gap), and by up to 0.67. DD-r²SCAN's missed by 0.13, HISS's by 0.18 and r²SCAN's by 0.28. Differences within a host missed by 0.14 eV, which is 90% of their mean size, though those over 0.2 eV had the right sign in 93% of pairs. The only three in oxides (Ga₂O₃ and ZnO) were all about 0.4 eV too shallow (34 to 71% of their depth). HSE06's gaps of GaN and AlN are 8% too narrow, and the other hybrids' 5 to 16% too wide. Oxides' gaps may be further off.", "relaxation_energies": "Missed. 20 were too large by 0.17 eV on average (53% of the measured mean), as an offset and not a factor, and the other hybrids' were larger still. In GaN about 0.07 eV of that comes from how the measured ones are defined. Changes within a host were good to 28%, and those over 0.1 eV had the right sign in 96% of pairs. Ten phonon energies were 37% too low, largely as they leave out the ions beyond the cell.", "light": "Missed. All 16 energies were too low, by 0.45 eV on average (17%; DD-r²SCAN's missed by 12% and HISS's by 11%) and by up to 1.3 in ZnO, though changes over 0.2 eV within a host all had the right sign. Ten widths in GaN were within 11% on average, but their order was unreliable.", "cross_sections": "Missed badly. 30 of 44 got a value. The 16 that release under three times their relaxation energy were off by a median factor of 10, and by up to 10⁵. The other 14 were off by a median factor of about 6,000, and by up to 10¹⁰ or more, nearly all too low, as were all 7 at attractive centres.", "barriers": "Missed. The cross-sections' own had a value for only 11, which missed by 0.02 eV on average, or as much as their size. Of the 16 classical barriers on the curves, 8 were under 0.1 eV, and the rest were 0.12 to 2.3 eV. So a high barrier or a small cross-section here doesn't show that the real capture is slow."}, "known_error": "A random sample, of 69 levels of 25 defects, was repeated in HSE06 in a cell about twice as large, at one k-point. In gaps over 2 eV the levels moved by 0.3% of the gap on average, the relaxation energies by 1.5% of their mean and the barriers by 5% of theirs. In narrower gaps those were 1.3%, 7% and 27%, the last mostly in a few cases. Cross-sections typically moved under twofold, but at worst by over 10⁵ (in Ge). By the later, fuller set of those repeats, about one in nine distances between the minima, and one in seven Huang–Rhys factors, moved by 10% or more. Searching 26 crossings in all coordinates changed their barriers by about 20% of their mean, and lowered 5 by over 0.1 eV. In a small cell, VASP's HSE06 repeated 172 sums of the two relaxation energies to 0.3% of their mean in the wider gaps, and to 0.5% in the narrower. In one more it ended in another electronic state, and was 55% higher. A barrier that rests on an extended curve is rough. Searching 61 defects again, with three times the random moves, found a lower state at 7 of their 183 stable charges (4%).", "definitions": "Q is the mass-weighted distance along the straight line from the higher charge's minimum (x = 0) to the lower's (x = 1). A charge's relaxation energy is its energy at the other's structure above its own minimum. Its phonon energy is from the cell's curvature along Q about that minimum, and its Huang–Rhys factor counts the phonons in its relaxation. A barrier on the curves is the least classical energy at which the two states meet, with the carrier at its band's edge. Tunnelling or a crossing off the line can make a real activation energy far lower, and a repulsive centre's field adds to it. Marcus's is (released − λ)²/4λ, for the mean relaxation energy λ, where the two are within twofold. A capture is inverted if it releases more than the final charge's relaxation energy. Light's energies are vertical ones, between the level and that band's edge. They're given where they lie in the gap and both charges keep the carrier on the defect, and don't show that it glows. A width is at half height, for a Gaussian. It takes one vibration along the line for all those in the cell, and so is narrower than they would give wherever soft and stiff ones both take part. A cross-section is for direct capture by many phonons alone, into one final structure, and is the coefficient over √(3kT/m), with the density-of-states mass. It leaves out capture through excited or hydrogen-like states, other vibrations, Auger capture and light, so a real one can be far larger. The carrier is taken to be in its band, though many oxides trap holes by themselves. A host's atom between the sites, with an empty site beside it, has sometimes just swung aside by about 1 Å, with its bonds whole. A small v is a vacancy.", "notes_with_values_in_HSE06_unless_they_name_another_method": ["In this host HSE06 traps a hole with no defect, about 0.35 eV from its band's edge. So a defect binds one only by as much as its level is deeper than that.", "Some of these results are doubtful; see the notes after them."], "band_gap_eV": {"HSE06": 5.62, "DD-r²SCAN": 6.33, "HISS": 6.49, "r²SCAN": 4.47}, "level_above_valence_band_eV": {"HSE06": 1.45, "DD-r²SCAN": 1.86, "HISS": 2.02, "r²SCAN": 0.74}, "distance_between_the_minima_u½Å": {"HSE06": 3.31, "DD-r²SCAN": 3.31, "HISS": 3.35, "r²SCAN": 3.01}, "longest_move_of_an_atom_Å": {"HSE06": 0.27, "DD-r²SCAN": 0.23, "HISS": 0.23, "r²SCAN": 0.26}, "part_of_each_relaxation_energy_from_ions_beyond_the_cell_eV": 0.29, "states": [{"charge": -2, "net_spin_μB": 1, "structure_in_HSE06": "One F lies on a 3-fold site of O, with 1 Hf at 2.11 Å, 1 Zr at 2.18 Å and 2 O at 2.45 to 2.70 Å. A 7-fold site of Zr is empty, 2.08 Å from the F. Of the host's other atoms, these have drawn together: O–Zr from 3.45 to 2.73 Å.", "relaxation_energy_eV": {"HSE06": 1.19, "DD-r²SCAN": 1.31, "HISS": 1.48, "r²SCAN": 0.71}, "phonon_energy_meV": {"HSE06": 29, "DD-r²SCAN": 30, "HISS": 30, "r²SCAN": 28}, "Huang_Rhys_factor": {"HSE06": 34.0, "DD-r²SCAN": 38.0, "HISS": 43.0, "r²SCAN": 19.0}}, {"charge": -3, "net_spin_μB": 0, "structure_in_HSE06": "One F lies on a 3-fold site of O, with 1 Hf at 2.11 Å, 1 Zr at 2.19 Å and 2 O at 2.45 to 2.70 Å. A 7-fold site of Zr is empty, 2.09 Å from the F.", "relaxation_energy_eV": {"HSE06": 1.54, "DD-r²SCAN": 1.55, "HISS": 1.61, "r²SCAN": 1.34}, "phonon_energy_meV": {"HSE06": 31, "DD-r²SCAN": 31, "HISS": 32, "r²SCAN": 31}, "Huang_Rhys_factor": {"HSE06": 45.0, "DD-r²SCAN": 44.0, "HISS": 44.0, "r²SCAN": 38.0}}], "electron_capture": {"reaction": "F_O–v_Zr(-2) + e⁻ → F_O–v_Zr(-3)", "centre": "repulsive", "energy_released_eV": {"HSE06": 4.17, "DD-r²SCAN": 4.48, "HISS": 4.48, "r²SCAN": 3.72}, "barrier_rests_on_an_extended_curve_in": "HSE06 and r²SCAN", "Marcus's_barrier_eV": {"HSE06": 1.44, "DD-r²SCAN": 1.63, "HISS": 1.39, "r²SCAN": 1.78}, "emitted_light_eV": {"HSE06": 2.63, "DD-r²SCAN": 2.93, "HISS": 2.87, "r²SCAN": 2.39}, "its_width_at_0_K_eV": {"HSE06": 0.6, "DD-r²SCAN": 0.59, "HISS": 0.59, "r²SCAN": 0.58}, "absorbed_light_that_frees_the_carrier_eV": {"HSE06": 5.36, "DD-r²SCAN": 5.78, "HISS": 5.96, "r²SCAN": 4.43}, "direct_multiphonon_cross_section_at_300_K_cm²": {"HSE06": "under 1e-24", "DD-r²SCAN": "under 1e-24", "HISS": "under 1e-24", "r²SCAN": "under 1e-24"}, "in_HSE06": {"coupling_eV_per_u½Å": 0.021, "coupling_taken_at": "F_O–v_Zr(-2)", "Sommerfeld_factor_at_300_K": 0.0004}}, "hole_capture": {"reaction": "F_O–v_Zr(-3) + h⁺ → F_O–v_Zr(-2)", "centre": "attractive", "energy_released_eV": {"HSE06": 1.45, "DD-r²SCAN": 1.86, "HISS": 2.02, "r²SCAN": 0.74}, "barrier_rests_on_an_extended_curve_in": "HSE06, DD-r²SCAN and HISS", "barrier_on_the_curves_eV": {"HSE06": 0.01, "DD-r²SCAN": 0.05, "HISS": 0.06, "r²SCAN": 0.0}, "Marcus's_barrier_eV": {"HSE06": 0.0, "DD-r²SCAN": 0.03, "HISS": 0.04, "r²SCAN": 0.02}, "emitted_light_eV": {"HSE06": 0.26, "DD-r²SCAN": 0.55, "HISS": 0.53}, "absorbed_light_that_frees_the_carrier_eV": {"HSE06": 2.99, "DD-r²SCAN": 3.4, "HISS": 3.63, "r²SCAN": 2.08}, "doubts_on_the_cross_section": "A value over 1.7e-14 cm² passes what s-wave scattering allows at 300 K, so it only shows that the capture is very fast.", "direct_multiphonon_cross_section_at_300_K_cm²": {"HSE06": 1.9e-13, "DD-r²SCAN": 5.8e-14, "HISS": 4.6e-14, "r²SCAN": 2.6e-13}, "its_range_among_the_hybrids_in_decades": 0.6, "in_HSE06": {"coupling_eV_per_u½Å": 0.015, "coupling_taken_at": "F_O–v_Zr(-2)", "Sommerfeld_factor_at_300_K": 27.0, "coefficient_at_300_K_cm³_per_s": 1.4e-06, "cross_section_cm²": {"150 K": 3.9e-13, "450 K": 1.2e-13}, "its_activation_energy_near_300_K_eV": -0.03}}, "agreement_between_methods": {"the_level_lies": {"in the gap's lower half": "HSE06, DD-r²SCAN, HISS and r²SCAN"}, "the_lower_barrier_on_the_curves_is": {"the hole's": "HSE06, DD-r²SCAN, HISS and r²SCAN"}, "the_electron's_capture_is": {"inverted": "HSE06, DD-r²SCAN, HISS and r²SCAN"}, "the_hole's_capture_is": {"inverted": "HSE06, DD-r²SCAN, HISS and r²SCAN"}, "range_of_λ_among_the_hybrids_as_percent_of_its_mean": 12}, "atoms_in_HSE06": {"orbital_that_takes_the_carrier": "By Löwdin's projections at x = 0.5 and one k-point, which can make like atoms differ, it has 58% on O8 (mostly p) and 21% on O11 (mostly p), and 5% on the half of the atoms that is furthest from the defect.", "bonds_and_near_distances_that_change_most_Å_from_-2_to_-3": ["O8–O11 2.23 → 2.62", "O8–Zr2 2.731 → 3.027", "O8–O2 3.613 → 3.374", "O8–F1 3.648 → 3.433", "O4–O8 4.661 → 4.492", "O8–Hf3 2.091 → 1.929", "O12–Hf3 2.128 → 2.251", "O8–Hf2 2.092 → 1.980", "O10–Hf2 2.207 → 2.312", "Hf2–O13 2.069 → 2.157"], "shortest_distances_between_a_vacancy's_neighbours_Å": ["O–O 2.72 → 2.73 (2.54 in the perfect crystal)", "O–O 2.74 → 2.73 (2.56 in the perfect crystal)", "O–O 2.75 → 2.77 (2.56 in the perfect crystal)", "O–F 2.78 → 2.80 (2.73 in the perfect crystal)", "O–O 2.79 → 2.79 (2.53 in the perfect crystal)", "O–O 2.86 → 2.88 (2.66 in the perfect crystal)"], "columns": "atom | place at x = 0, in Å from the defect's middle | move to x = 1, in Å | moments at x = 0 and 1, in μB | Bader charges likewise", "nearest_atoms": ["F1 | 0.43 -0.87 -0.38 | 0.01 0.00 -0.01 | 0.00 0.00 | -0.80 -0.80", "Hf1 | -0.12 -1.82 -2.19 | 0.01 0.00 -0.01 | 0.00 0.00 | 2.79 2.79", "Zr1 | 2.24 -1.81 0.41 | 0.00 -0.01 0.00 | 0.00 0.00 | 2.75 2.74", "O1 | 1.08 1.93 1.71 | 0.02 0.01 -0.01 | 0.00 0.00 | -1.32 -1.32", "O2 | -2.27 -0.24 -0.47 | -0.02 -0.01 -0.01 | 0.00 0.00 | -1.29 -1.29", "O3 | -1.75 2.31 1.74 | 0.00 0.04 0.02 | 0.01 0.00 | -1.33 -1.33", "O4 | -1.67 2.43 -1.01 | 0.00 -0.01 0.00 | 0.00 0.00 | -1.34 -1.35", "O6 | 1.30 2.04 -1.02 | 0.00 0.00 0.00 | 0.00 0.00 | -1.32 -1.32", "O7 | 3.03 -0.13 -0.35 | 0.00 0.00 0.00 | 0.00 0.00 | -1.36 -1.37", "O8 | -0.96 -0.02 2.89 | -0.05 -0.09 -0.25 | 0.66 0.00 | -0.91 -1.31", "Hf2 | -2.78 0.99 2.91 | 0.11 -0.09 0.01 | 0.00 0.00 | 2.75 2.75", "Hf3 | -0.04 -1.90 3.01 | -0.06 0.11 -0.04 | 0.01 0.00 | 2.77 2.74", "O11 | -2.22 -0.12 4.72 | -0.08 0.07 0.20 | 0.25 0.00 | -1.23 -1.36", "Zr2 | -0.44 0.86 5.42 | -0.02 -0.01 0.03 | 0.00 0.00 | 2.74 2.73"]}, "curves_in_HSE06": {"columns": "x | Q in u½Å | the cell's energy in eV above its own minimum, of F_O–v_Zr(-2) | of F_O–v_Zr(-3). Brackets mark a point that the curve leaves out, as one charge's electrons are changing their state there or before it, and a dash one that wasn't obtained.", "points": ["-1.07 | -3.55 | 1.411 | (5.355)", "-0.71 | -2.37 | 0.609 | 3.685", "-0.36 | -1.19 | 0.149 | 2.317", "0.00 | 0.00 | 0.000 | 1.254", "0.25 | 0.83 | 0.069 | 0.703", "0.50 | 1.66 | 0.268 | 0.311", "0.75 | 2.49 | 0.574 | 0.077", "1.00 | 3.31 | (0.906) | 0.000", "1.34 | 4.43 | (1.145) | 0.136", "1.71 | 5.66 | – | 0.590", "2.10 | 6.97 | – | 1.384", "2.53 | 8.40 | – | 2.578"]}, "host_crystal": {"primitive_cell_Å": ["0.0000 5.0511 0.0000", "-0.0077 0.0000 5.0781", "5.2654 0.0000 -0.0080"], "supercell_matrix": [[-2, 1, -1], [1, -2, -1], [-1, -2, 1]], "nearest_image_Å": 12.5, "means_over_directions_in_r²SCAN": {"optical_permittivity": 4.88, "static_permittivity": 23.6, "mean_longitudinal_optical_phonon_meV": 83}, "masses_of_one_band_and_valley_in_HSE06": {"electron": {"density_of_states": 1.8, "harmonic_mean": 1.8}, "hole": {"density_of_states": 2.5, "harmonic_mean": 1.7}}}, "notes_on_the_results": {"notes_with_values_in_HSE06_unless_they_name_another_method": ["F_O–v_Zr(-2) is never the lowest charge (a negative U), by at least 0.27 eV: -1 and -3 are equal at 1.72 eV from the valence band's edge, though their lowest states and its own aren't all on one kind of site.", "In HSE06 and DD-r²SCAN the carrier changes its orbital on the defect between the minima. The curves keep to one orbital, so barriers beyond that change are less sure."]}, "run_times": ["HSE06 relaxation and search for lower electronic states in our DFT code, 3 runs (143 atoms): 34 to 38 s each on one H100.", "HSE06 in our DFT code: both charges' relaxations, the points of both curves, and the searches for lower electronic states (143 atoms): 258 s on one H100.", "HSE06 relaxation of the perfect supercell, and band edges in the primitive cell, in our DFT code (144 atoms): 24 s on one H200.", "HSE06 electron–phonon couplings with the band edges in our DFT code (143 atoms): 156 s on one H100.", "DD-r²SCAN in our DFT code: both charges' relaxations, the points of both curves, and the searches for lower electronic states (143 atoms): 316 s on one H100.", "DD-r²SCAN relaxation of the perfect supercell, and band edges in the primitive cell, in our DFT code (144 atoms): 31 s on one H200.", "HISS in our DFT code: both charges' relaxations, the points of both curves, and the searches for lower electronic states (143 atoms): 350 s on one H100.", "HISS relaxation of the perfect supercell, and band edges in the primitive cell, in our DFT code (144 atoms): 34 s on one H200.", "r²SCAN in our DFT code: both charges' relaxations, the points of both curves, and the searches for lower electronic states (143 atoms): 1,110 s on 32 vCPUs (AMD EPYC 9755).", "r²SCAN relaxation of the perfect supercell, and band edges in the primitive cell, in our DFT code (144 atoms): 30 s on 32 vCPUs (AMD EPYC)."]}